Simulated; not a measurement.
{"formula": "K4CrO4", "space_group": "P-1", "property": "relaxed structure and formation energy", "method": {"name": "r²SCAN+U (U = 1 eV on Cr)", "program": "dft", "known_error": "On oxides and halides with a U in our tests, it missed measured formation enthalpies by 0.03 eV per atom and volumes by 1% on average. Its competing phases and elements may have used any of our builds. Put on one zero, their energies agreed within 0.13 meV per atom in nine of ten, but about one magnetic run in fifty ended in another state."}, "notes": ["A learned potential took the relaxation's first steps, and DFT finished it. No distortion of lower symmetry was looked for, except any that an order of spins or orbitals brings, so the crystal may be unstable against one.", "The hull is built from a list of measured and predicted phases of these elements, in the same method. Most of those were relaxed by a learned potential and then loosely by DFT, which in a few left the potential's cell as it was.", "The energies of the metals with a U, and of O₂, F₂ and Cl₂, each have a shift that is fitted to measured formation enthalpies.", "A label such as K1 counts that element's sites, in the structure's order.", "The formation energy is relative to bcc K, Cr's fitted energy and O₂'s fitted energy.", "The relaxed crystal is itself among the listed phases, one from the Materials Project.", "In our tests on oxides, the gap in r²SCAN with a U missed measured ones by 0.5 eV on average, and was about as often too wide as too narrow.", "r²SCAN+U can choose the wrong magnetic order, or give one to a crystal that really has none."], "caution": "Some of these results are doubtful; see the notes after them.", "values": {"formation_energy_eV_per_atom": -1.855, "energy_above_hull_meV_per_atom": 0, "band_gap_eV": 1.69, "gap_is_direct": false, "least_direct_gap_eV": 1.8, "density_g_per_cm3": 2.74, "volume_Å3_per_atom": 18.33, "magnetic_order": "ferromagnetic", "kind_of_order_is_decided_in_this_method": false, "net_moment_μB_per_formula_unit": 2.0, "dimensions_of_bonding": 3, "is_polar": false, "nearest_neighbours_Å": {"Cr–O": 1.78, "K–O": 2.58}, "neighbours": {"K1": "6 O at 2.65 to 3.14 Å", "K2": "5 O at 2.64 to 2.91 Å [distorted KO₅ trigonal bipyramid; 1 more O at 3.36 Å]", "K3": "4 O (1 at 2.58, 2 at 2.64 and 1 at 2.65 Å) [KO₄, with angles of 87 to 137°; 1 more O at 3.44 Å]", "K4": "5 O at 2.61 to 2.84 Å [distorted KO₅ square pyramid]", "Cr": "4 O (1 at 1.78, 2 at 1.79 and 1 at 1.80 Å) [CrO₄ tetrahedron, angles 104 to 113°]", "O1, O3 and O4": "1 Cr at 1.79 to 1.80 Å and 5 K at 2.61 to 2.93 Å", "O2": "1 Cr at 1.78 Å and 5 K (4 at 2.58 to 2.79 and 1 at 3.14 Å)"}, "shortest_distances_of_other_pairs_Å": {"K–K": 3.14, "K–Cr": 3.29}, "lowest_mixture_of_other_formulas": [{"formula": "K3CrO4", "space_group": "Pnma", "share_of_atoms": 0.889, "formation_energy_eV_per_atom": -2.002, "structure_is_from": "Alexandria"}, {"formula": "K", "share_of_atoms": 0.111}], "energy_above_that_mixture_meV_per_atom": -75}, "structure": {"cell": {"a": 6.324, "b": 6.435, "c": 9.236, "alpha": 72.75, "beta": 80.39, "gamma": 67}, "sites": [["K", "2i", 0.2189, 0.4629, 0.1249], ["K", "2i", 0.2449, 0.9247, 0.3472], ["K", "2i", 0.2512, 0.2719, 0.5397], ["K", "2i", 0.2789, 0.0038, 0.9418], ["Cr", "2i", 0.2649, 0.6562, 0.747], ["O", "2i", 0.0459, 0.7898, 0.8772], ["O", "2i", 0.1061, 0.6736, 0.5989], ["O", "2i", 0.4341, 0.3628, 0.8378], ["O", "2i", 0.4418, 0.8292, 0.6864]], "relaxed_in": "r²SCAN+U (U = 1 eV on Cr)", "before_relaxation": {"source": "a calculated one from the Materials Project", "space_group": "P-1", "cell": {"a": 6.308, "b": 6.406, "c": 9.339, "alpha": 72.37, "beta": 79.93, "gamma": 66.93}, "sites": [["K", "2i", 0.2179, 0.4655, 0.123], ["K", "2i", 0.2478, 0.9222, 0.3445], ["K", "2i", 0.2486, 0.2717, 0.5353], ["K", "2i", 0.2794, 0.0061, 0.9406], ["Cr", "2i", 0.2674, 0.6577, 0.7479], ["O", "2i", 0.0444, 0.7926, 0.8757], ["O", "2i", 0.1129, 0.6711, 0.6006], ["O", "2i", 0.4379, 0.364, 0.8407], ["O", "2i", 0.4452, 0.8327, 0.6884]]}}, "notes_on_the_results": {"notes": ["The lowest orders that were compared lie within 1 meV per magnetic atom of each other, so in this method the crystal would order only below about 10 K, if at all, unless other pairs of spins couple more strongly.", "Another structure of this formula, one built by analogy in space group Cmcm, lies 99 meV per atom above the crystal.", "The magnetic order is undecided, since the lowest states are too close to rank with confidence.", "Occupations of the d shells' natural orbitals, out of 1 for each spin, with U = 1 eV on Cr: Cr, majority 0.97 × 2, 0.37, 0.36 × 2 and minority 0.30 × 2, 0.29, 0.20 × 2.", "The electrons with a U may settle in several states, and this is the lowest that a search found in this cell.", "The band gap is indirect, from the zone-boundary point k = (0.5, 0.5, 0.5) to Γ. Both edges of the gap belong to the majority spin. The least direct gap within one spin lies at Γ. Here k is in the reciprocal axes of the conventional cell."]}, "run_times": {"relaxation_and_ground_state": ["The learned potential PET-OMat, first guess at the structure, which DFT may not use (18 atoms): 8 s on 4 vCPUs (Intel Xeon).", "r²SCAN+U single point, 18 runs (spin-polarised): from 5 s (36 atoms, 9 k-points, light settings) to 39 s (18 atoms, 140 k-points) on 16 vCPUs, summing to 4.1 min.", "r²SCAN+U single point, 11 runs (18 atoms, light settings): from 19 s (18 k-points) to 47 s (18 k-points, spin-polarised) on 4 vCPUs (Intel Xeon), summing to 6.2 min.", "r²SCAN+U search for the lowest filling of the orbitals, 2 runs (18 atoms, 12 k-points, spin-polarised, light settings): 31 s to 2.0 min each on 4 vCPUs (Intel Xeon).", "r²SCAN+U relaxation (18 atoms, 32 k-points, spin-polarised, 6 steps): 28 s on 16 vCPUs (Intel Xeon).", "r²SCAN+U single point with band energies, 3 runs (18 atoms, 140 k-points, spin-polarised): from 30 s (bands at 132 k-points) to 45 s (bands at 30 k-points) on 16 vCPUs, summing to 1.9 min.", "Together these used 2.3 vCPU-hours."]}}